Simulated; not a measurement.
{"formula": "TlNdMgCl6", "space_group": "P-31c", "property": "effective masses", "method": {"name": "r²SCAN+rVV10 without spin–orbit coupling or phonons, as the bare bands' conductivity masses, averaged over each edge's carriers at 300 K", "program": "Our DFT code and BoltzTraP2 26.3.1", "known_error": "We have no test with 4f electrons in the core, and in our tests against HSE06 with spin–orbit coupling, r²SCAN's mean masses were 8% off for the electrons of 12 semiconductors and 13% off for the holes of nine, which were mostly too light."}, "notes": ["A carrier's mass is the harmonic mean over directions.", "The distance to the next band is the least at one k-point, among the states within 0.1 eV of the edge.", "Spin–orbit coupling on its heavy atoms can change the masses markedly.", "Real 4f levels, which are left out, can lie within the gap, and then take the place of a band edge.", "The remaining notes are on the crystal's structure and ground state.", "Nd is calculated as trivalent, with its 4f electrons held in the core, so their moment and levels are left out. Its PAW file is pslibrary's, regenerated with an added f projector that was set by agreement with VASP.", "The gap in r²SCAN+rVV10 is usually too narrow, but the 4f levels that are left out, above all Pr's and Tb's, can really lie inside a wide gap, and make the real one narrower still.", "The ground state's values with spin–orbit coupling are our DFT code's without it, plus the changes that VASP finds in r²SCAN, since our DFT code can't add it with our PAW files that hold 4f electrons in the core."], "values": {"electron_mass_mₑ": 2.0, "electron_masses_by_direction_mₑ": {"in the ab plane": 1.7, "along c": 3.5}, "electron_density_of_states_mass_mₑ": 2.1, "effective_density_of_conduction_states_at_300_K_per_cm3": 7.4e+19, "conduction_bottom_at": "Γ", "distance_to_the_next_conduction_band_eV": 0.0, "hole_mass_mₑ": 0.97, "hole_masses_by_direction_mₑ": {"in the ab plane": 1.1, "along c": 0.8}, "hole_density_of_states_mass_mₑ": 0.92, "effective_density_of_valence_states_at_300_K_per_cm3": 2.2e+19, "valence_top_at": "Γ", "distance_to_the_next_valence_band_eV": 0.43}, "structure": {"cell": {"a": 6.892, "c": 13.158}, "sites": [["Tl", "2b", 0, 0, 0], ["Nd", "2c", "1/3", "2/3", 0.25], ["Mg", "2d", "2/3", "1/3", 0.25], ["Cl", "12i", 0.0252, 0.388, 0.6372]], "relaxed_in": "r²SCAN+rVV10", "starting_structure": "a calculated one from the Alexandria database"}, "ground_state": {"method": "r²SCAN+rVV10", "program": "our DFT code", "energy_above_hull_meV_per_atom": 77, "magnetic_order_without_4f_moments": "none"}, "run_times": {"this_property": ["Our DFT code, r²SCAN+rVV10 single point with band energies, 6 runs (18 atoms, 32 k-points): from 5 s (bands at 24 k-points) to 41 s (bands at 320 k-points) on 16 vCPUs, summing to 2.1 min.", "BoltzTraP2, band interpolation and Boltzmann transport (18 atoms, 8 bands, 150 irreducible k-points): 11 s on 4 vCPUs (AMD EPYC).", "Together these used 34 vCPU-minutes."]}}